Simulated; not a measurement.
{"formula": "EuMnI4", "space_group": "P2/m", "property": "orbital make-up of the electronic states", "method": {"name": "r²SCAN+U+rVV10 (U = 1.7 eV on Mn), with Löwdin's projections of the states", "program": "our DFT code", "known_error": "In our tests on eleven compounds of Cr to Ni, VASP's U, which acts on other orbitals than our DFT code's, gave the d states 1 to 9 points more of the valence edge, in one made the lowest empty state another band's, and moved the d states' centre up by up to 0.4 eV and the anion's p down by up to 0.6 in the five where those were compared, while another choice of orbitals often changes a share by 10 to 60% of itself."}, "notes": ["Our DFT code projects the states on free atoms' orbitals, made orthogonal by Löwdin's method, and our own script averages over energy, so counts and shares are approximate.", "A shell's centre is the mean energy of the middle 80% of its filled states, over all its element's atoms, and its marks are the means around their 10% and 90% points. Its count includes its share of the bonds, so a formally empty shell has one too.", "Energies are from the valence-band top, and states are counted down to −12 eV, or −17 for Eu 5d and I 5p. A shell may have gaps between its marks, so its centre is a mean and needn't be a level. Weight in a distant band can pull a mark far out, and the centre too.", "The U lowers the filled states of the shell that it acts on and raises the empty ones, so these figures depend on its size.", "The shares of the highest filled and the lowest empty state are means over any states that are degenerate with them. Those within 0.3 eV can differ, since a flatter band nearby can outweigh that state.", "The rest of the states lies in shells that aren't named, such as most elements' outer s, or in no orbital, as between the atoms. Most metals' empty p shells aren't projected on, so their neighbours' counts and shares take in part of that weight.", "The d shell of Eu is wide enough to take in part of the neighbours' states, so its weight in the filled states can be too high.", "These states are calculated without spin–orbit coupling, which would split Eu 4f and I 5p.", "The remaining notes are on the crystal's structure and ground state.", "r²SCAN can make the volume of a compound of divalent Eu 5% too small.", "r²SCAN puts europium's filled 4f states too high, so the real gap may be much wider than r²SCAN's.", "With spin–orbit coupling a gap in r²SCAN+U+rVV10 is usually too narrow, so it needn't be nearer the real one than the gap without.", "r²SCAN+U+rVV10 can choose the wrong magnetic order, or give one to a crystal that really has none."], "caution": "The crystal's structure or ground state is in some doubt; see the notes after the results.", "structure": {"cell": {"a": 6.918, "b": 4.338, "c": 7.695, "beta": 89.35}, "sites": [["Eu", "1a", 0, 0, 0], ["Mn", "1f", 0, 0.5, 0.5], ["I", "2m", 0.2418, 0, 0.6428], ["I", "2n", 0.2625, 0.5, 0.1917]], "relaxed_in": "r²SCAN+U+rVV10 (U = 1.7 eV on Mn)", "starting_structure": "a calculated one, made by putting other elements into a structure from the Materials Project or the Crystallography Open Database and relaxing it with the learned potential PET-OMat"}, "values": {"filled_shells": {"Eu 5d": {"electrons_per_atom": 1.4, "centre_eV": null, "lower_mark_eV": null, "upper_mark_eV": -3.1}, "Eu 4f": {"electrons_per_atom": 7.0, "centre_eV": -0.12, "lower_mark_eV": -0.2, "upper_mark_eV": -0.1}, "Mn 3d": {"electrons_per_atom": 5.2, "centre_eV": -6.03, "lower_mark_eV": -6.4, "upper_mark_eV": -4.1}, "I 5p": {"electrons_per_atom": 5.4, "centre_eV": -3.86, "lower_mark_eV": -5.3, "upper_mark_eV": -2.8}}, "shares_within_0.3_eV_of_the_valence_band_top_percent": {"Eu 4f": 99, "I 5p": 1}, "shares_within_0.3_eV_of_the_conduction_band_bottom_percent": {"Mn 3d": 50, "Eu 5d": 32, "I 5p": 4, "the rest": 14}, "shares_of_the_highest_filled_state_percent": {"Eu 4f": 96, "I 5p": 4}, "shares_of_the_lowest_empty_state_percent": {"Eu 5d": 42, "Mn 3d": 38, "I 5p": 3, "the rest": 17}}, "ground_state": {"method": "r²SCAN+U+rVV10", "program": "our DFT code", "energy_above_hull_meV_per_atom": 33, "magnetic_order": "antiferromagnetic", "kind_of_order_is_decided_in_this_method": false}, "notes_on_the_results": {"notes": ["Part of Eu 5d lies far down, among the s bands, which pull its lower mark down to −14.0 eV, and can pull its centre too, which comes out at −5.74 eV, so neither is given as a value.", "The remaining notes are on the crystal's structure and ground state.", "The magnetic order is undecided, since the lowest states are too close to rank with confidence."]}, "run_times": {"this_property": ["Our DFT code, r²SCAN+U+rVV10 single point with density of states (12 atoms, 84 k-points, 416-point k-mesh for the density of states, spin-polarised): 3.9 min on 16 vCPUs (Intel Xeon)."]}}